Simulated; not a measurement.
{"material": "amorphous Hf₇₅Ti₁₆Sr₉ oxide", "nominal_atomic_percent": {"Hf": 25.77, "O": 65.64, "Sr": 3.09, "Ti": 5.5}, "how_its_cells_were_made": "The learned potential PET-MAD-S 1.6 cooled 6 melts of about 101 atoms (starting temperature 4100 to 4400 K) at 91 to 96 K/ps, with its pressure corrected to DFT's, to 45% of their starting temperature, and then to 300 K in a few ps. VASP, in r²SCAN+rVV10 without spin, then relaxed each glass's atoms and volume at 0 K. Springs kept the hot anions from pairing. So fast a quench leaves more disorder than a real glass has, and the composition may really crystallise or unmix.", "cell": "Number 1 of 6. One cell's values scatter about the glass's.", "atoms_in_the_cell": {"Hf": 26, "O": 67, "Sr": 3, "Ti": 6}, "structure": {"method": "A learned potential's quench, last relaxed in r²SCAN+rVV10 by our DFT code.", "cubic_cell_side_angstrom": 10.884, "positions_angstrom": {"Hf": [[6.07, 0.95, 4.83], [7.03, 1.16, 10.88], [5.45, 6.7, 7.31], [10.24, 5.26, 5.59], [9.15, 3.66, 0.8], [1.6, 6.74, 8.02], [10.62, 4.19, 8.81], [5.4, 9.75, 1.56], [9.83, 1.33, 6.52], [3.59, 1.37, 2.63], [1.99, 5.9, 3.67], [0.77, 10.1, 8.58], [8.75, 9.29, 0.37], [0.26, 2.47, 3.92], [0.03, 0.97, 0.38], [9.11, 7.08, 8.06], [2.78, 9.01, 3.42], [4.0, 9.46, 6.52], [7.65, 8.47, 5.32], [5.65, 4.25, 1.61], [8.83, 10.85, 3.27], [4.56, 3.81, 5.72], [5.11, 6.67, 3.91], [8.56, 6.4, 2.56], [6.86, 10.6, 8.01], [6.87, 6.65, 10.43]], "O": [[10.38, 9.92, 10.14], [3.17, 10.39, 2.04], [3.48, 2.46, 6.86], [6.36, 1.55, 9.0], [3.28, 7.36, 4.62], [3.12, 3.55, 9.99], [8.61, 7.62, 9.96], [1.76, 7.56, 2.51], [0.75, 4.38, 4.32], [6.51, 2.99, 5.84], [3.47, 7.55, 7.39], [4.81, 5.97, 2.1], [7.11, 7.25, 3.8], [1.93, 8.61, 9.28], [7.5, 10.58, 1.55], [4.83, 9.56, 8.54], [7.17, 6.25, 8.29], [3.6, 4.88, 4.37], [9.41, 7.93, 1.72], [7.89, 0.8, 6.68], [10.49, 10.38, 6.95], [0.94, 1.9, 6.1], [9.97, 5.22, 1.77], [10.11, 0.82, 4.48], [4.81, 8.57, 3.09], [0.39, 3.49, 10.67], [4.38, 2.15, 4.53], [4.02, 3.09, 1.61], [1.29, 0.81, 9.63], [2.51, 10.69, 7.27], [7.79, 8.83, 7.39], [2.03, 1.57, 3.92], [5.73, 5.6, 5.69], [7.44, 5.54, 1.17], [6.7, 8.29, 0.67], [5.4, 0.51, 2.97], [7.66, 10.35, 9.83], [7.74, 1.79, 3.79], [1.81, 1.78, 1.3], [5.62, 8.19, 5.92], [0.55, 6.83, 4.96], [5.07, 6.92, 9.43], [5.4, 0.07, 6.56], [9.41, 9.14, 4.37], [1.26, 9.39, 4.78], [4.07, 8.77, 0.3], [5.15, 0.54, 0.35], [9.14, 1.7, 10.74], [8.76, 5.15, 4.2], [9.84, 2.53, 8.09], [9.53, 3.16, 5.35], [1.02, 4.99, 7.24], [7.2, 2.92, 1.04], [10.82, 6.3, 9.18], [10.22, 2.39, 2.15], [0.17, 8.06, 7.41], [8.9, 4.48, 9.89], [2.66, 6.22, 9.7], [5.66, 4.72, 10.42], [3.55, 10.47, 4.87], [1.92, 4.9, 1.79], [7.17, 10.17, 4.38], [10.07, 10.53, 1.69], [9.31, 5.11, 7.39], [9.13, 7.15, 5.95], [6.42, 4.22, 3.46], [4.53, 4.81, 7.74]], "Sr": [[3.75, 1.22, 9.18], [7.4, 3.59, 8.17], [0.61, 6.88, 0.58]], "Ti": [[2.11, 3.49, 0.71], [10.8, 8.61, 5.51], [7.73, 3.49, 4.49], [2.59, 1.23, 5.83], [3.78, 8.32, 9.57], [4.07, 5.01, 9.51]]}}, "density": {"method": "The volume that VASP's r²SCAN+rVV10 gave after the learned potential's quench.", "known_error": "It was 4% from the measured density (root mean square) in 45 oxide glasses and dense films.", "g_per_cm3": 8.07}, "thermal_conductivity": {"method": "Calculated by the harmonic theory of Allen and Feldman, in r²SCAN+rVV10 without spin, by our plane-wave PAW DFT code. That relaxed the cell's atoms again at its volume, to 0.003 eV/Å, and found its force constants by perturbation theory, at 500 eV and Γ. They were interpolated to 4×4×4 wavevectors, with the long-ranged forces of the Born charges. A mode's diffusivity sums its couplings to the others by the heat flux, and we gave that sum's delta function a Gaussian's standard deviation of 1.1 meV, which is four spacings of the lower half of the modes. The modes have Bose–Einstein statistics, and the structure is frozen at every temperature. Anharmonicity, the long free paths of sound waves, any electrons' heat and a film's interfaces are left out.", "known_error": "It usually reads low, and it failed its check on films. For about 55 bulk oxide glasses at room temperature, it gave a median 0.8 of the measured value, and 0.65 to 1.1 for eight in ten. About a quarter of those were measured as diffusivities, which we multiplied by our own heat capacities. For 19 oxide and nitride films the median was 0.8 too, but that range was 0.5 to 1.6, and it predicted the changes between one laboratory's films no better than assuming none. In–Zn and In–Ga–Zn oxides read 0.45 to 0.75, and no oxide of Hf or Zr could be checked. Other temperatures are nearly unchecked, and the cold values can be much lower still, as Si₃N₄'s was at 100 K.", "at_300_k_w_per_m_k": 0.793, "along_x_y_and_z_at_300_k_w_per_m_k": [0.758, 0.808, 0.812], "by_temperature_w_per_m_k": {"100 K": 0.395, "150 K": 0.542, "200 K": 0.653, "250 K": 0.734, "300 K": 0.793, "400 K": 0.867, "500 K": 0.908, "600 K": 0.933}}, "dielectric_response": {"method": "Perturbation theory in r²SCAN+rVV10 by our DFT code, on a shifted 2×2×2 mesh, with the ions' part from the harmonic modes at Γ. One soft mode can dominate that part in a cell.", "known_error": "These weren't themselves checked against measurements. In 356 oxide cells both constants were a median 2% above those of a method in VASP, whose static constant erred by about 25% against measured oxides. That one was 1.6 to 1.8 times too high for five of nine films with much La or Zr, and only 0.4 to 0.6 of the four highest measured constants, those of Nb₂O₅, SrTa₂O₆, LaLuO₃ and a bismuth borate.", "electronic_dielectric_constant": 4.33, "static_dielectric_constant": 18.5, "mean_born_charges_e": {"Hf": 5.01, "O": -2.47, "Sr": 2.69, "Ti": 4.52}}, "run_times": ["r²SCAN+rVV10 relaxation, perturbation theory with a field and Allen–Feldman sums in our DFT code (102 atoms): 824 s on 16 vCPUs (AMD EPYC)."]}